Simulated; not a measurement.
{"molecule": "HfCl2(OtBu)", "what": "The cross section and rate for the ionisation of (tert-butoxo)dichlorohafnium by electrons, with its polarisability, in the gas", "formula": "C4H9Cl2HfO", "ligands": {"OtBu": "tert-butoxo"}, "about": "Each species is calculated as one molecule in vacuum, in its lowest form found. Molecules are chosen to fill series, and some have never been made.", "series": ["The ions of MCl2(OtBu), in the gas", "The ions of HfCl2X, in the gas", "The ions of HfClₙ(OtBu), in the gas", "The ions of HfCl₃₋ₙ(OtBu)ₙ, in the gas"], "method": {"structure": "The lowest form found of the neutral, a doublet, from starts that the learned potential OrbMol-v2 proposed. It was relaxed in ωB97X-D3(BJ), in PySCF.", "cross_section": "The binary-encounter-Bethe (BEB) model of Kim and Rudd (Phys. Rev. A 50, 3954), a formula with no fitted constant, on the binding and kinetic energies of Hartree–Fock orbitals from PySCF 2.15.1. Those are in def2-TZVP. The level with the largest share (100%) of the orbital that ωB97X-D3(BJ)'s ion lacks is moved to ωB97M-V's vertical ionisation energy, as is any that lies above that, and the others keep Hartree–Fock's energies, which are often too deep. The rates depend strongly on those levels, so they're rougher than the peak. It's the total over all the ions that a collision gives, but leaves out excitation followed by autoionisation. Orbitals of like energies are listed together. Atoms beyond Ne have that basis uncontracted, and SBKJC core potentials, after Huo and Kim (Chem. Phys. Lett. 319, 576). Ionisation from those cores is left out.", "on_G₀W₀'s_levels": "The same sum, on ωB97X-D3(BJ)'s orbitals in that basis, with their binding energies from PySCF's G₀W₀ (density-fitted, by analytic continuation), and with no level moved. Each estimates a band of the photoelectron spectrum, without spin–orbit coupling, though beyond about 20 eV a real band often breaks up into satellites. Levels that DFT puts deeper than 40 eV only keep DFT's energies, and are marked so. A level's make-up is Löwdin's, in the free atoms' orbitals. Each spin has levels of its own, which only roughly stand for the ion's multiplets.", "dipole_and_polarisability": "ωB97M-V without its VV10 term, in PySCF, with all electrons in x2c-TZVPPall and diffuse functions. The polarisability is the electronic part alone, from the dipole in small static fields."}, "checks_against_measurements": ["On 1 measured peak cross section of a transition metal's compound, BEB on Hartree–Fock's levels is off by 0.30 Å² (2.0%), but that is too few to judge. BEB on G₀W₀'s levels is off by 9.7%.", "The rates, and the cross sections away from the peak, aren't checked.", "On 23 measured first photoelectron bands of transition metals' compounds (mostly closed shells), G₀W₀ is off by a mean of 0.25 eV (2.6%) and at most 0.7 eV, which passes the limit of 5% that was set beforehand. Their deeper levels aren't checked.", "On 16 measured polarisabilities (of hydrides, halides, three metallocenes and OsO4), ωB97M-V is off by a mean of 0.31 Å³ (3.6%), which passes the limit of 6% that was set beforehand, as do its trends. It had no case like this one, so this counts as unchecked."], "vertical_ionisation_energy_eV": {"ωB97M-V": 7.22, "PBE0-D3(BJ)": 7.24, "r²SCAN-D4": 7.29, "B2GP-PLYP-D3(BJ)": 7.16}, "Hartree–Fock_orbitals_[binding_eV,kinetic_eV,electrons]": [[8.3, 25.4, 1, "moved to the ionisation energy"], [12.2, 41.4, 3], [12.4, 43.9, 1], [12.6, 28.8, 2], [12.7, 22.9, 6], [13.4, 27.4, 2], [14.1, 25.5, 2], [14.2, 35.9, 4], [14.3, 28.5, 2], [14.9, 36.7, 2], [15.5, 30.3, 4], [17.3, 32.2, 4], [17.8, 36.0, 2], [21.1, 45.1, 2], [25.8, 34.9, 4], [28.7, 16.1, 2], [28.9, 24.8, 2], [29.2, 33.1, 2], [36.1, 68.6, 2], [44.5, 44.5, 1], [45.9, 42.9, 4], [46.4, 43.2, 1], [82.2, 33.1, 2], [306.1, 435.9, 8], [559.5, 794.4, 2]], "BEB_cross_section_Å²": {"8 eV": 0.13, "10 eV": 0.465, "12 eV": 0.748, "15 eV": 2.57, "20 eV": 7.45, "30 eV": 14.4, "50 eV": 20.1, "70 eV": 21.5, "100 eV": 21.0, "200 eV": 16.7, "500 eV": 9.82, "1000 eV": 5.96}, "its_peak": {"eV": 76, "Å²": 21.5}, "BEB_rate_coefficient_for_Maxwellian_electrons_m³_per_s": {"kT = 2 eV": {"value": 6.5e-16, "with_the_methods'_highest_and_lowest_ionisation_energies": [6.2e-16, 6.6e-16]}, "kT = 3 eV": {"value": 4.3e-15, "with_the_methods'_highest_and_lowest_ionisation_energies": [4.3e-15, 4.4e-15]}, "kT = 5 eV": {"value": 2.7e-14, "with_the_methods'_highest_and_lowest_ionisation_energies": [2.7e-14, 2.7e-14]}, "kT = 10 eV": {"value": 1.4e-13, "with_the_methods'_highest_and_lowest_ionisation_energies": [1.4e-13, 1.4e-13]}}, "on_G₀W₀'s_levels": {"G₀W₀_levels_[binding_eV,kinetic_eV,electrons,make-up]": [[7.2, 25.1, 1, "64% Hf 5d, 33% Hf 6s"], [11.1, 47.1, 4, "41% O 2p, 29% C 2p"], [11.8, 26.8, 2, "83% Cl 3p"], [11.9, 23.0, 6, "89% Cl 3p"], [12.6, 28.6, 2, "59% Cl 3p, 22% C 2p"], [13.1, 35.9, 4, "42% C 2p, 27% H 1s"], [13.2, 25.9, 2, "78% Cl 3p"], [13.6, 29.2, 2, "57% C 2p, 41% H 1s"], [13.9, 37.5, 2, "42% C 2p, 26% H 1s"], [14.5, 30.0, 4, "54% C 2p, 30% H 1s"], [15.9, 31.2, 4, "60% C 2p, 21% H 1s"], [16.5, 36.2, 2, "53% C 2p"], [19.0, 47.1, 2, "26% O 2p, 21% C 2s"], [22.9, 35.7, 4, "47% C 2s, 31% H 1s"], [24.2, 16.1, 2, "93% Cl 3s"], [24.7, 32.1, 2, "40% Cl 3s, 27% C 2s"], [24.9, 27.9, 2, "47% Cl 3s, 24% C 2s"], [30.6, 68.3, 2, "58% O 2s"], [41.4, 43.4, 3, "99% Hf 5p", "DFT's"], [41.9, 42.9, 3, "95% Hf 5p", "DFT's"], [73.8, 33.6, 2, "98% Hf 5s", "DFT's"], [280.2, 435.5, 8, "99% C 1s", "DFT's"], [523.4, 793.8, 2, "100% O 1s", "DFT's"]], "BEB_cross_section_Å²": {"8 eV": 0.129, "10 eV": 0.466, "12 eV": 0.93, "15 eV": 3.75, "20 eV": 9.42, "30 eV": 17.1, "50 eV": 23.2, "70 eV": 24.4, "100 eV": 23.6, "200 eV": 18.6, "500 eV": 10.8, "1000 eV": 6.55}, "its_peak": {"eV": 72, "Å²": 24.4}, "BEB_rate_coefficient_for_Maxwellian_electrons_m³_per_s": {"kT = 2 eV": 8e-16, "kT = 3 eV": 5.6e-15, "kT = 5 eV": 3.4e-14, "kT = 10 eV": 1.7e-13}, "agreement": "Its first level, at 7.23 eV, is within 1% of ωB97M-V's vertical ionisation energy without its spin–orbit shift. Its peak is 14% above that on Hartree–Fock's levels, and its rate at kT = 3 eV is 28% above theirs."}, "in_ωB97M-V": {"dipole_moment_D": 3.57, "mean_polarisability_Å³": 19.0}, "atoms_in_ωB97X-D3(BJ)_Å": "Hf 0.000 0.000 0.000; Cl -1.183 -1.674 1.158; Cl -0.422 2.308 0.196; C 2.029 -2.346 -2.591; C 2.414 -0.968 -2.050; C 2.506 0.063 -3.174; C 3.715 -1.032 -1.250; O 1.379 -0.548 -1.159; H 2.799 -2.719 -3.284; H 1.924 -3.066 -1.765; H 1.071 -2.291 -3.130; H 1.549 0.125 -3.716; H 3.294 -0.213 -3.891; H 2.740 1.058 -2.764; H 4.549 -1.352 -1.893; H 3.957 -0.043 -0.832; H 3.619 -1.749 -0.420", "run_times": ["ωB97X-D3(BJ) relaxations of a neutral species, with its vibrations, and its single points in four functionals and with spin–orbit coupling, and its ions at that structure, its Hartree–Fock orbitals and its dipole in small fields, in PySCF (17 atoms): 1,389 s on 8 vCPUs (Intel Xeon).", "ωB97X-D3(BJ) single points of a neutral and its cation, with the neutral's Hartree–Fock orbitals and G0W0 levels, in PySCF (17 atoms): 302 s on 8 vCPUs (AMD EPYC)."]}